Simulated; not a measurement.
{"what": "The passage of one Ru atom through monolayer 1H-MoTe₂ with two Te vacancies, one in each face and as close as they can be.", "series": ["Metals through monolayer 1H-MoTe₂ with two Te vacancies, one in each face and as close as they can be (the metal changes)", "Ru through openings in monolayer 1H-MoTe₂ (the opening changes)", "Ru through sheets with two chalcogen vacancies, one in each face and as close as they can be (the sheet changes)"], "method": "Plane-wave PAW DFT in our DFT code, with a smooth cutoff about 450 eV, Gaussian smearing of 0.01 eV, a dipole correction and a search for lower electronic states at each minimum and top. Structures, and every value that names no other method, are from r²SCAN+rVV10 on Γ alone, at its own lattice constant. The values of HSE06+rVV10, rev-vdW-DF2, RPBE are single points at those structures, and not their own minima or saddles. HSE06's rVV10 has our DFT code's own fitted damping. RPBE has no dispersion. Each value under energies includes the change that r²SCAN+rVV10 gave on a Γ-centred 3×3 k-mesh. The periodic cell is neutral, with one guest, and the sheet free-standing, with no substrate, metal film or field. Energies are static, with no zero-point or thermal terms, and with collinear spin and no spin–orbit coupling.", "search": "The learned potential PET-MAD-S 1.6 proposed the structures: it dropped the atom on up to ten spots of each face (or of one, where they're alike) and put it at 16 random places in the sheet, all within 2.6 Å of the defect's middle, and relaxed 12 ways through, of which 2 had their minima relaxed in DFT. The minima and tops given here were then relaxed in r²SCAN+rVV10, with every atom free and the cell fixed, the tops by a climbing elastic band. The atom was also dropped into the widest channel in r²SCAN+rVV10 itself. The path is the lowest over all those hops, which may be joined through copies by symmetry. Hops that looked far lower than the highest weren't climbed. No path was tried on which the atom stays behind in place of one of the sheet's, so a lower route may exist.", "lab_check": "The barriers are unchecked, as we found no measured one for a metal's passage through a known opening. Against related measurements, mostly on supported sheets or bulk crystals, r²SCAN+rVV10 missed two of our marks. Taking a top under the free atom's energy plus 0.3 eV as passable, it gave 4 of 5 reported outcomes (3 of them inferred with DFT's help), but not the only one that was blocked, Au at bilayer silica. For K on graphene it gave a binding 46% (0.46 eV) stronger, and a height just over 7% lower, than those on graphite, against marks of 25% and 7%. It met our marks on 6 bond lengths in graphene's holes (1.2% off on average; 4 are EXAFS fits of N-doped carbon powders) and on adatoms' sites and magnetism (5 of 6 right, but not Co's site).", "known_errors": "The search can miss a lower path or minimum. A second one, with other random starts and twice the effort, moved 5 of 58 random cases' barriers by over 0.1 eV: one down by 0.4 eV (53%), and four up by 8 to 14%. Another learned potential led DFT to a barrier over 0.1 eV lower in 2 of 27 (by 4 to 5%), and to such a deeper minimum in 1 of 28 (by 7% of its binding). Cells about twice as large moved 10 barriers by 0.05 eV on average (1.5% of their mean, but 45% of the smallest), and their binding energies by up to 7%, though the cases that depend most on the k-mesh weren't among them. In 4 cases VASP, on the same structures, differed by up to 0.02 eV in the barrier (at most 8%) and up to 0.13 eV in the binding energy (29% of that one).", "definitions": "A minimum counts if the guest has pulled none of the sheet's atoms from its place and lies within 3.4 Å of the defect's axis, or else only where no other was found. A landing is the lowest such one that an atom dropped from that side relaxed into, which can lie within the sheet, or at which the proposed paths stopped at over 2.3 Å from the middle on that side, if the way from there has the same top. A barrier is the path's top over that landing, so it leaves out the energy to get away again afterwards. The binding energy is the free atom's and the empty sheet's, less that of the deepest minimum that counts, which needn't lie on the path. A height is over the sheet's middle plane, as that lies about the atom. The solid metal is hcp Ru.", "empty_sheet": {"cell": "Mo21Te40", "unstrained_lattice_constant_A": 3.54, "faces_are_alike": true, "widest_straight_channel_radius_to_the_nuclei_A": 1.87, "cell_moment_muB": {"r²SCAN+rVV10": 0.0, "HSE06+rVV10": 0.0, "rev-vdW-DF2": 0.0, "RPBE": 0.0}, "highest_filled_and_lowest_empty_level_from_the_upper_vacuum_eV": {"r²SCAN+rVV10": [-5.1, -4.03], "HSE06+rVV10": [-5.35, -3.89]}, "about": "This is the lowest form that was found from starts near the plain cut. One whose atoms have hopped to other sites could be lower.", "largest_move_as_the_opening_relaxed_A": 0.45}, "free_atom_moment_muB": {"r²SCAN+rVV10": 4.0, "HSE06+rVV10": 4.0, "rev-vdW-DF2": 4.0, "RPBE": 4.0}, "outcome": "In r²SCAN+rVV10 the cell's moment is 0 μB at the upper landing and 2 at the top, so the barrier assumes that the spin changes freely on the way. In r²SCAN+rVV10 the opening holds the atom 2.7 eV more tightly than the perfect sheet does, so getting away costs more than passing.", "energies": {"barrier_from_above_eV": {"r²SCAN+rVV10": 0.44, "HSE06+rVV10": 0.38, "rev-vdW-DF2": 0.57, "RPBE": 0.53}, "binding_energy_eV": {"r²SCAN+rVV10": 5.41, "HSE06+rVV10": 5.09, "rev-vdW-DF2": 5.94, "RPBE": 4.72}, "top_over_the_free_atom_eV": {"r²SCAN+rVV10": -4.97, "HSE06+rVV10": -4.71, "rev-vdW-DF2": -5.37, "RPBE": -4.19}, "deepest_minimum_over_the_solid_metal_eV": {"r²SCAN+rVV10": 1.26}, "top_over_the_solid_metal_eV": {"r²SCAN+rVV10": 1.7}, "deepest_minimum_over_an_adatom_on_the_perfect_sheet_eV": {"r²SCAN+rVV10": -2.71, "HSE06+rVV10": -2.63, "rev-vdW-DF2": -2.93, "RPBE": -2.57}, "top_over_an_adatom_on_the_perfect_sheet_eV": {"r²SCAN+rVV10": -2.27, "HSE06+rVV10": -2.25, "rev-vdW-DF2": -2.36, "RPBE": -2.04}}, "agreement": {"barrier_from_above": "The 4 functionals span 0.19 eV (43% of r²SCAN+rVV10's value), and agree on the sign.", "binding_energy": "The 4 functionals span 1.22 eV (23% of r²SCAN+rVV10's value), and agree on the sign.", "top_over_the_free_atom": "The 4 functionals span 1.18 eV (24% of r²SCAN+rVV10's value), and agree on the sign."}, "rates": {"about": "log₁₀ of the passages a second of an atom at the upper landing, by Arrhenius's law with an assumed, and not calculated, attempt frequency of 10¹³ per second. It leaves out getting away on the far side, and the atom's leaving by easier ways.", "at_100_C": {"r²SCAN+rVV10": 7.1, "HSE06+rVV10": 7.9, "rev-vdW-DF2": 5.3, "RPBE": 5.8, "spread_in_decades": 2.6}, "at_400_C": {"r²SCAN+rVV10": 9.7, "HSE06+rVV10": 10.2, "rev-vdW-DF2": 8.7, "RPBE": 9.0, "spread_in_decades": 1.4}}, "landing_from_above": {"height_A": 0.65, "nearest_neighbours_A": {"Mo": [2.36, 2.36, 2.36]}, "guest_hirshfeld_moment_muB": 0.0, "guest_bader_charge_e": -0.44, "sheet_bonds_opened": ["Mo–Mo from 2.76 to 3.94 Å", "Mo–Mo from 2.76 to 3.94 Å", "Mo–Mo from 2.76 to 3.94 Å"], "largest_move_of_a_sheet_atom_A": 0.68, "cell_moment_muB": {"r²SCAN+rVV10": 0.0, "HSE06+rVV10": 0.0, "rev-vdW-DF2": 0.0, "RPBE": 0.0}, "highest_filled_and_lowest_empty_level_from_the_upper_vacuum_eV": {"r²SCAN+rVV10": [-5.04, -4.19], "HSE06+rVV10": [-5.28, -4.17]}}, "top_of_the_path": {"height_A": -0.0, "nearest_neighbours_A": {"Mo": [2.34, 2.35, 2.35]}, "guest_hirshfeld_moment_muB": 1.06, "guest_bader_charge_e": -0.37, "sheet_bonds_opened": ["Mo–Mo from 2.76 to 3.98 Å", "Mo–Mo from 2.76 to 4.11 Å", "Mo–Mo from 2.76 to 4.10 Å"], "largest_move_of_a_sheet_atom_A": 0.82, "cell_moment_muB": {"r²SCAN+rVV10": 2.0, "HSE06+rVV10": 2.0, "rev-vdW-DF2": 2.0, "RPBE": 2.0}, "highest_filled_and_lowest_empty_level_from_the_upper_vacuum_eV": {"r²SCAN+rVV10": [-4.95, -4.73], "HSE06+rVV10": [-5.2, -4.73]}, "energy_of_bending_the_sheet_alone_eV": 2.35}, "path": {"about": "From above to below, in r²SCAN+rVV10, without the finer mesh. Energies count from the landing from above, and the images' include the smearing's entropy.", "steps": [{"minimum_eV": 0.0, "height_A": 0.65, "nearest_neighbours_A": {"Mo": [2.36, 2.36, 2.36]}}, {"hop": "climbed", "top_eV": 0.41, "images_height_A": [0.65, 0.39, -0.0, -0.39, -0.65], "images_eV": [0.0, 0.17, 0.41, 0.17, 0.0], "images_cell_moment_muB": [0.0, 0.0, 2.0, 0.0, 0.0]}, {"minimum_eV": 0.0, "height_A": -0.65, "nearest_neighbours_A": {"Mo": [2.36, 2.36, 2.36]}}], "crosses_this_far_from_the_axis_A": 0.1, "higher_paths_tops_eV": [0.83]}, "structures": {"about": "Cartesian positions in Å, from r²SCAN+rVV10, of the guest and of 24 of the sheet's atoms about its way.", "cell": [[15.928, 3.065, 0.0], [-10.619, 12.261, 0.0], [0.0, 0.0, 18.0]], "empty": ["Mo -1.38 0.81 0.00", "Mo -3.51 4.02 0.00", "Te -1.70 2.90 1.77", "Te -1.70 2.90 -1.77", "Mo 3.48 -2.01 0.00", "Mo 1.39 0.79 0.00", "Te 3.36 0.02 1.77", "Te 3.36 0.02 -1.77", "Mo 0.00 4.02 0.00", "Te 1.70 2.88 1.77", "Te 1.70 2.88 -1.77", "Mo 5.24 1.03 0.00", "Mo 3.51 4.01 0.00", "Mo -1.73 -5.05 0.00", "Mo -3.48 -2.01 0.00", "Te -1.66 -2.92 1.77", "Te -1.66 -2.92 -1.77", "Mo -5.23 1.04 0.00", "Te -3.35 0.03 1.77", "Te -3.35 0.03 -1.77", "Mo 1.72 -5.05 0.00", "Mo -0.01 -1.60 0.00", "Te 1.65 -2.91 1.77", "Te 1.65 -2.91 -1.77"], "landing_from_above": ["Ru 0.00 0.00 0.66", "Mo -1.97 1.14 0.01", "Mo -3.40 4.16 0.00", "Te -1.76 3.04 1.89", "Te -1.74 3.03 -1.88", "Mo 3.35 -1.93 0.02", "Mo 1.97 1.13 0.02", "Te 3.51 0.01 1.89", "Te 3.49 0.00 -1.88", "Mo 0.00 3.87 0.02", "Te 1.76 3.03 1.89", "Te 1.74 3.02 -1.88", "Mo 5.30 0.86 0.00", "Mo 3.40 4.15 -0.01", "Mo -1.90 -5.02 0.00", "Mo -3.35 -1.94 0.02", "Te -1.75 -3.04 1.89", "Te -1.75 -3.02 -1.88", "Mo -5.30 0.87 -0.01", "Te -3.51 0.01 1.89", "Te -3.49 -0.01 -1.88", "Mo 1.90 -5.02 -0.01", "Mo 0.00 -2.28 0.02", "Te 1.74 -3.04 1.89", "Te 1.75 -3.02 -1.88"], "top_of_the_path": ["Ru -0.01 -0.08 0.00", "Mo -1.99 1.18 0.00", "Mo -3.42 4.18 0.00", "Te -1.74 3.06 1.88", "Te -1.74 3.06 -1.88", "Mo 3.35 -1.95 0.00", "Mo 1.98 1.16 0.00", "Te 3.48 -0.01 1.89", "Te 3.48 -0.01 -1.89", "Mo 0.00 3.96 0.00", "Te 1.75 3.06 1.88", "Te 1.75 3.06 -1.88", "Mo 5.27 0.87 0.00", "Mo 3.43 4.17 0.00", "Mo -1.92 -5.03 0.00", "Mo -3.35 -1.95 0.00", "Te -1.77 -3.06 1.90", "Te -1.78 -3.06 -1.90", "Mo -5.28 0.86 0.00", "Te -3.48 -0.01 1.88", "Te -3.48 -0.01 -1.88", "Mo 1.93 -5.04 0.00", "Mo 0.00 -2.42 0.00", "Te 1.77 -3.07 1.90", "Te 1.77 -3.07 -1.90"]}, "run_times": ["relaxation with r²SCAN+rVV10 in our DFT code (3 atoms): 9 s on 8 vCPUs (AMD EPYC).", "starting structures, relaxed by the learned potential PET-MAD-S 1.6 (61 atoms): 36 s on 4 vCPUs (AMD EPYC).", "r²SCAN+rVV10 relaxations in our DFT code, with searches for lower electronic states, 21 runs (61 to 62 atoms): 117 to 1,629 s each on 16 vCPUs (AMD EPYC).", "a search for resting places and paths, by the learned potential PET-MAD-S 1.6 (62 atoms): 833 s on 8 vCPUs (Intel Xeon).", "r²SCAN+rVV10 climbing elastic band in our DFT code, with a search for lower electronic states at its top, 5 runs (62 atoms): 543 to 1,917 s each on 16 vCPUs (AMD EPYC).", "single points in our DFT code, with searches for lower electronic states, by r²SCAN+rVV10, rev-vdW-DF2, RPBE, 4 runs (1 to 62 atoms): 30 to 921 s each on 16 vCPUs (AMD EPYC).", "HSE06+rVV10 single point in our DFT code, started from r²SCAN+rVV10's, with searches for lower electronic states, 4 runs (1 to 62 atoms): 26 to 78 s each on one H200.", "single points in our DFT code, with searches for lower electronic states, by r²SCAN+rVV10 (61 atoms): 403 s on 16 vCPUs (AMD EPYC).", "r²SCAN+rVV10 relaxation of the solid metal in our DFT code (2 atoms): 10 s on 8 vCPUs (AMD EPYC)."]}